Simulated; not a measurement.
{"formula": "NiRuAl2", "space_group": "P4/mmm", "property": "electric field gradients and quadrupole couplings", "method": {"name": "r²SCAN", "program": "our DFT code", "known_error": "In our tests on 74 crystals, 83 quadrupole couplings of various elements lay typically 10% from the measured ones, and within 25% four times in five, though small ones can be far off."}, "notes": ["The gradients are for atoms at rest. Vzz is the tensor's principal value of largest size. A coupling is the size of eQVzz/h, for the isotope's tabulated quadrupole moment Q (Stone, IAEA, INDC(NDS)-0833, 2021).", "The gradient at Ni is less sure than the known error says. In our repeats of gradients over 0.3 × 10²¹ V/m² that passed our other checks, our DFT code's and VASP's sizes differed by over a quarter at 17 of 48 sites of Ni and 12 of 44 of Ir, against 4% of all others."], "caution": "Some of these results are doubtful; see the notes after them.", "structure": {"cell": {"a": 4.074, "c": 3.012}, "sites": [["Ni", "1a", 0, 0, 0], ["Ru", "1c", 0.5, 0.5, 0], ["Al", "2e", 0, 0.5, 0.5]], "relaxed_in": "r²SCAN", "starting_structure": "a calculated one from the Open Quantum Materials Database"}, "values": {"sites": {"Ni": {"Vzz_1e21_V_per_m2": 0.99, "asymmetry": 0.0, "isotope": "61Ni", "quadrupole_coupling_size_MHz": 3.87, "highest_NQR_line_MHz": 1.94}, "Ru": {"Vzz_1e21_V_per_m2": -0.74, "asymmetry": 0.0, "isotope": "101Ru", "quadrupole_coupling_size_MHz": 8.19, "highest_NQR_line_MHz": 2.46}, "Al": {"Vzz_1e21_V_per_m2": 1.44, "asymmetry": 0.77, "Vzz_axis": "at right angles to c", "isotope": "27Al", "quadrupole_coupling_size_MHz": 5.11, "highest_NQR_line_MHz": 1.4}}}, "ground_state": {"method": "r²SCAN", "program": "our DFT code", "energy_above_hull_meV_per_atom": 0, "magnetic_order": "none"}, "notes_on_the_results": {"notes": ["By Löwdin's projections, Al's p orbital along the axis of Vzz holds 0.76 electrons, and the two across it 0.76 each on average. These counts move charge from anions to cations, so they compare only between sites with like neighbours, and to about 0.03 electron. In our tests an imbalance of under 0.2 electron followed the gradient poorly.", "At Ni and Ru, a coarser mesh of k-points may change the gradient by up to a quarter, or by 0.04 × 10²¹ V/m² where it is small.", "The remaining notes are on the crystal's structure and ground state.", "Learned potentials relaxed some other structures of this formula and put them higher, and DFT didn't calculate them, so one may still be lower."]}, "run_times": {"this_property": ["Our DFT code, r²SCAN single point with electric field gradients (4 atoms, 19,600 k-points): 14 s on 16 vCPUs (AMD EPYC).", "Our DFT code, r²SCAN single point with electric field gradients (4 atoms, 7,448 k-points): 20 s on 4 vCPUs (AMD EPYC).", "Our DFT code, r²SCAN single point (4 atoms, 4,312 k-points): 11 s on 4 vCPUs (AMD EPYC).", "Together these used 5.8 vCPU-minutes."]}}